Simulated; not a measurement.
{"formula": "La2Ir4GaGe3", "space_group": "P-4m2", "property": "plasma frequency and Fermi velocity", "method": {"name": "r²SCAN", "program": "The DFT code and BoltzTraP2 26.3.1", "known_error": "In our tests on 28 metals, its plasma frequencies missed the measured ones by 13% in the median and were mostly too high, most of all in the magnets Fe and FeSn, at 1.7 and 2.6 times the measured."}, "notes": ["BoltzTraP2 interpolated the bands from 126 irreducible k-points. The sums over the Fermi surface are at 300 K, without spin–orbit coupling. The plasma frequency is Drude's, unscreened. All electrons are taken to have one mean free path λ, which isn't calculated. Correlations that make electrons heavier are left out."], "structure": {"cell": {"a": 4.263, "c": 10.288}, "sites": [["La", "2g", 0, 0.5, 0.2539], ["Ir", "1a", 0, 0, 0], ["Ir", "1b", 0.5, 0.5, 0], ["Ir", "2g", 0, 0.5, 0.6311], ["Ga", "1c", 0.5, 0.5, 0.5], ["Ge", "1d", 0, 0, 0.5], ["Ge", "2g", 0, 0.5, 0.8715]], "relaxed_in": "r²SCAN", "starting_structure": "a calculated one from the Alexandria database"}, "values": {"plasma_frequency_eV": 3.69, "rms_fermi_velocity_1e5_m_per_s": 4.02, "resistivity_times_mean_free_path_1e-16_ohm_m2": 15.9, "lowest_plasma_frequency_eV": 2.51, "highest_plasma_frequency_eV": 4.15, "resistivity_times_mean_free_path_along_best_axis_1e-16_ohm_m2": 13.0, "resistivity_times_mean_free_path_along_worst_axis_1e-16_ohm_m2": 29.1}, "ground_state": {"method": "r²SCAN", "program": "dft", "energy_above_hull_meV_per_atom": 0, "magnetic_order": "none"}, "notes_on_the_results": {"notes": ["The plasma frequency is 4.15 eV in the ab plane and 2.51 along c, with a root mean square of 3.69. On their own k-mesh, these sums have 0.60 states per eV and atom at the Fermi level.", "The resistivity times λ is 13.0 × 10⁻¹⁶ Ω m² in the ab plane and 29.1 along c, with a harmonic mean of 15.9."]}, "run_times": {"this_property": ["r²SCAN single point with band energies (10 atoms, 256 k-points, bands at 50 k-points): 27 s on 4 vCPUs (AMD EPYC).", "r²SCAN single point with band energies, 2 runs (10 atoms, 256 k-points): 17 s (bands at 126 k-points) and 58 s (bands at 320 k-points) on 16 vCPUs.", "BoltzTraP2, band interpolation and Boltzmann transport, 2 runs (10 atoms, 7 bands): 5 s (50 irreducible k-points) and 5 s (126 irreducible k-points) on 4 vCPUs (AMD EPYC).", "Together these used 22 vCPU-minutes."]}}